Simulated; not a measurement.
{"material": "amorphous CaSnO₃ on 4H-SiC", "family": "amorphous insulators on GaN and silicon carbide", "design": {"channel": "4H-SiC", "host": "Sn", "guest": "Ca", "share": 0.5, "nitrogen": 0}, "what": "one periodic stack of amorphous CaSnO₃ and 4H-SiC(0001), with two interfaces", "formula": "Ca21Sn21C120H24O75Si120", "method": "Quenched from the melt with the learned potential PET-MAD, and partly relaxed in r²SCAN with the channel's inner planes held. The barriers use this stack's line-up, HSE06 edges for the channel, and dielectric-dependent PBE0 edges for the vibrating glass. The channel is two mirrored halves, whose backs are capped with hydrogen and face each other across a gap.", "check_against_measurements": {"summary": "Barriers for holes were compared with 18 photoemission values from three groups, mostly of simple oxides on GaN. A change of insulator within one group's values was 0.63 eV off, against 1.03 eV for predicting no change, but among the metal oxides alone it was hardly better than predicting no change. Barriers for electrons failed the same check (1.6 eV off, no better than no change), and oxynitrides, the interface's own dipole and the other properties are unchecked.", "properties": {"barrier for holes": {"bar": "missed, with an error in a change of 0.63 eV, where 0.5 was allowed and predicting no change gives 1.03", "least_change_taken_as_resolved": "0.65 eV"}}, "failed": {"barrier for electrons": "an error in a change of 1.63 eV, against a bar of 0.50 and 1.60 for predicting no change"}}, "known_limit": "Against 12 measured cases on GaN and SiC, ten of this method's conduction edges were within about 0.8 eV, as often high as low. MgO's was about 3 eV too low, and that of an oxide of Al and Ti 1.5 eV too high. So a change in the barrier for electrons between insulators was no better than predicting none.", "caveats": ["By our own rule, a cell is partly crystallised if its cations' strongest Bragg peak is over half a perfect crystal's. Glassy ones have 0.15 to 0.4 of it, and some lie between.", "The hybrid's gaps of these glasses can miss those of real films by about 2 eV either way. Silica's is 9.9 eV against a measured 8.9 (Afanas'ev and Stesmans, 2000), and MgO's barriers on GaN are 2.3 eV for holes and 0.1 for electrons, against a measured 1.2 and 2.8 (Supardan and colleagues, 2019)."], "quench_ps": 13.8, "partly_crystallised": false, "strongest_bragg_peak_of_the_cations": 0.211, "barriers_ev": {"electrons": null, "holes": null}, "r2scan_gap_at_one_k_point_ev": 0.167, "largest_force_left_ev_angstrom": 0.36, "structure_from_learned_potential": {"lattice_angstrom": [[9.228, 5.328, 0.0], [-9.228, 5.328, 0.0], [0.0, 0.0, 47.21]], "sites_fractional": [["Si", 0.9953, 0.4959, 0.5817], ["Si", 0.1627, 0.8308, 0.5805], ["Si", 0.0012, 0.009, 0.5802], ["Si", 0.1712, 0.3397, 0.581], ["Si", 0.3392, 0.6727, 0.5809], ["Si", 0.3292, 0.1638, 0.5812], ["Si", 0.5043, 0.5081, 0.5812], ["Si", 0.6694, 0.84, 0.5809], ["Si", 0.4937, 0.002, 0.5824], ["Si", 0.668, 0.3411, 0.5816], ["Si", 0.8346, 0.6699, 0.5802], ["Si", 0.8262, 0.1676, 0.5815], ["C", 0.1668, 0.6655, 0.568], ["C", 0.3291, 0.9989, 0.5672], ["C", 0.1695, 0.172, 0.5669], ["C", 0.3376, 0.506, 0.5674], ["C", 0.5019, 0.8396, 0.5677], ["C", 0.4978, 0.3359, 0.5687], ["C", 0.6685, 0.6714, 0.5672], ["C", 0.8324, 0.0041, 0.5669], ["C", 0.6611, 0.1699, 0.5681], ["C", 0.8332, 0.5032, 0.5669], ["C", 0.9996, 0.8374, 0.5674], ["C", 0.999, 0.3319, 0.5676], ["Si", 0.1667, 0.6661, 0.5278], ["Si", 0.3327, 0.9998, 0.5274], ["Si", 0.1672, 0.1677, 0.5273], ["Si", 0.3341, 0.501, 0.5274], ["Si", 0.5004, 0.8348, 0.5276], ["Si", 0.4994, 0.3337, 0.5279], ["Si", 0.6668, 0.6674, 0.5273], ["Si", 0.833, 0.0008, 0.5274], ["Si", 0.6655, 0.1672, 0.5279], ["Si", 0.8332, 0.5002, 0.5274], ["Si", 0.9999, 0.834, 0.5274], ["Si", 0.9996, 0.3327, 0.5278], ["C", 0.1667, 0.5, 0.5139], ["C", 0.3333, 0.8333, 0.5139], ["C", 0.1667, 1.0, 0.5139], ["C", 0.3333, 0.3333, 0.5139], ["C", 0.5, 0.6667, 0.5139], ["C", 0.5, 0.1667, 0.5139], ["C", 0.6667, 0.5, 0.5139], ["C", 0.8333, 0.8333, 0.5139], ["C", 0.6667, 1.0, 0.5139], ["C", 0.8333, 0.3333, 0.5139], ["C", 0.0, 0.6667, 0.5139], ["C", 0.0, 0.1667, 0.5139], ["Si", 0.1667, 0.5, 0.4738], ["Si", 0.3333, 0.8333, 0.4738], ["Si", 0.1667, 1.0, 0.4738], ["Si", 0.3333, 0.3333, 0.4738], ["Si", 0.5, 0.6667, 0.4738], ["Si", 0.5, 0.1667, 0.4738], ["Si", 0.6667, 0.5, 0.4738], ["Si", 0.8333, 0.8333, 0.4738], ["Si", 0.6667, 1.0, 0.4738], ["Si", 0.8333, 0.3333, 0.4738], ["Si", 0.0, 0.6667, 0.4738], ["Si", 0.0, 0.1667, 0.4738], ["C", 0.1667, 0.6667, 0.4605], ["C", 0.3333, 0.0, 0.4605], ["C", 0.1667, 0.1667, 0.4605], ["C", 0.3333, 0.5, 0.4605], ["C", 0.5, 0.8333, 0.4605], ["C", 0.5, 0.3333, 0.4605], ["C", 0.6667, 0.6667, 0.4605], ["C", 0.8333, 0.0, 0.4605], ["C", 0.6667, 0.1667, 0.4605], ["C", 0.8333, 0.5, 0.4605], ["C", 0.0, 0.8333, 0.4605], ["C", 0.0, 0.3333, 0.4605], ["Si", 0.1667, 0.6667, 0.4205], ["Si", 0.3333, 0.0, 0.4205], ["Si", 0.1667, 0.1667, 0.4205], ["Si", 0.3333, 0.5, 0.4205], ["Si", 0.5, 0.8333, 0.4205], ["Si", 0.5, 0.3333, 0.4205], ["Si", 0.6667, 0.6667, 0.4205], ["Si", 0.8333, 0.0, 0.4205], ["Si", 0.6667, 0.1667, 0.4205], ["Si", 0.8333, 0.5, 0.4205], ["Si", 0.0, 0.8333, 0.4205], ["Si", 0.0, 0.3333, 0.4205], ["C", 1.0, 0.5, 0.4073], ["C", 0.1667, 0.8333, 0.4073], ["C", 0.0, 0.0, 0.4073], ["C", 0.1667, 0.3333, 0.4073], ["C", 0.3333, 0.6667, 0.4073], ["C", 0.3333, 0.1667, 0.4073], ["C", 0.5, 0.5, 0.4073], ["C", 0.6667, 0.8333, 0.4073], ["C", 0.5, 1.0, 0.4073], ["C", 0.6667, 0.3333, 0.4073], ["C", 0.8333, 0.6667, 0.4073], ["C", 0.8333, 0.1667, 0.4073], ["Si", 1.0, 0.5, 0.3671], ["Si", 0.1667, 0.8333, 0.3671], ["Si", 0.0, 0.0, 0.3671], ["Si", 0.1667, 0.3333, 0.3671], ["Si", 0.3333, 0.6667, 0.3671], ["Si", 0.3333, 0.1667, 0.3671], ["Si", 0.5, 0.5, 0.3671], ["Si", 0.6667, 0.8333, 0.3671], ["Si", 0.5, 1.0, 0.3671], ["Si", 0.6667, 0.3333, 0.3671], ["Si", 0.8333, 0.6667, 0.3671], ["Si", 0.8333, 0.1667, 0.3671], ["C", 0.1667, 0.6667, 0.3538], ["C", 0.3333, 0.0, 0.3538], ["C", 0.1667, 0.1667, 0.3538], ["C", 0.3333, 0.5, 0.3538], ["C", 0.5, 0.8333, 0.3538], ["C", 0.5, 0.3333, 0.3538], ["C", 0.6667, 0.6667, 0.3538], ["C", 0.8333, 0.0, 0.3538], ["C", 0.6667, 0.1667, 0.3538], ["C", 0.8333, 0.5, 0.3538], ["C", 0.0, 0.8333, 0.3538], ["C", 0.0, 0.3333, 0.3538], ["H", 0.1667, 0.6667, 0.3311], ["H", 0.3333, 0.0, 0.3311], ["H", 0.1667, 0.1667, 0.3311], ["H", 0.3333, 0.5, 0.3311], ["H", 0.5, 0.8333, 0.3311], ["H", 0.5, 0.3333, 0.3311], ["H", 0.6667, 0.6667, 0.3311], ["H", 0.8333, 0.0, 0.3311], ["H", 0.6667, 0.1667, 0.3311], ["H", 0.8333, 0.5, 0.3311], ["H", 0.0, 0.8333, 0.3311], ["H", 0.0, 0.3333, 0.3311], ["Si", 0.0013, 0.4994, 0.9991], ["Si", 0.1699, 0.8363, 0.9972], ["Si", 0.9996, 0.0002, 0.9987], ["Si", 0.1677, 0.3354, 0.0006], ["Si", 0.3392, 0.667, 0.9995], ["Si", 0.3291, 0.1695, 0.9986], ["Si", 0.5006, 0.4982, 0.9994], ["Si", 0.6698, 0.8331, 0.0011], ["Si", 0.499, 0.0028, 0.9987], ["Si", 0.6722, 0.3311, 0.9986], ["Si", 0.8304, 0.6638, 0.0008], ["Si", 0.8305, 0.1607, 0.0016], ["C", 0.1692, 0.6673, 0.0116], ["C", 0.3323, 0.0025, 0.0125], ["C", 0.1637, 0.1667, 0.0133], ["C", 0.3352, 0.5001, 0.0136], ["C", 0.5021, 0.836, 0.0129], ["C", 0.5028, 0.332, 0.012], ["C", 0.6649, 0.6647, 0.0142], ["C", 0.8354, 0.9983, 0.0143], ["C", 0.6661, 0.1654, 0.0137], ["C", 0.8354, 0.4992, 0.0131], ["C", 0.0008, 0.8335, 0.0121], ["C", 0.9988, 0.3329, 0.0132], ["Si", 0.167, 0.667, 0.0524], ["Si", 0.333, 0.0005, 0.0525], ["Si", 0.1659, 0.1662, 0.0531], ["Si", 0.3339, 0.5002, 0.0533], ["Si", 0.5002, 0.834, 0.053], ["Si", 0.5007, 0.3328, 0.0525], ["Si", 0.666, 0.666, 0.0535], ["Si", 0.8341, 0.9996, 0.0537], ["Si", 0.6659, 0.1664, 0.0532], ["Si", 0.8337, 0.4996, 0.0531], ["Si", 0.0007, 0.8339, 0.0525], ["Si", 0.9998, 0.3336, 0.0532], ["C", 0.1667, 0.5, 0.0666], ["C", 0.3333, 0.8333, 0.0666], ["C", 0.1667, 1.0, 0.0666], ["C", 0.3333, 0.3333, 0.0666], ["C", 0.5, 0.6667, 0.0666], ["C", 0.5, 0.1667, 0.0666], ["C", 0.6667, 0.5, 0.0666], ["C", 0.8333, 0.8333, 0.0666], ["C", 0.6667, 1.0, 0.0666], ["C", 0.8333, 0.3333, 0.0666], ["C", 0.0, 0.6667, 0.0666], ["C", 0.0, 0.1667, 0.0666], ["Si", 0.1667, 0.5, 0.1067], ["Si", 0.3333, 0.8333, 0.1067], ["Si", 0.1667, 1.0, 0.1067], ["Si", 0.3333, 0.3333, 0.1067], ["Si", 0.5, 0.6667, 0.1067], ["Si", 0.5, 0.1667, 0.1067], ["Si", 0.6667, 0.5, 0.1067], ["Si", 0.8333, 0.8333, 0.1067], ["Si", 0.6667, 1.0, 0.1067], ["Si", 0.8333, 0.3333, 0.1067], ["Si", 0.0, 0.6667, 0.1067], ["Si", 0.0, 0.1667, 0.1067], ["C", 0.1667, 0.6667, 0.12], ["C", 0.3333, 0.0, 0.12], ["C", 0.1667, 0.1667, 0.12], ["C", 0.3333, 0.5, 0.12], ["C", 0.5, 0.8333, 0.12], ["C", 0.5, 0.3333, 0.12], ["C", 0.6667, 0.6667, 0.12], ["C", 0.8333, 0.0, 0.12], ["C", 0.6667, 0.1667, 0.12], ["C", 0.8333, 0.5, 0.12], ["C", 0.0, 0.8333, 0.12], ["C", 0.0, 0.3333, 0.12], ["Si", 0.1667, 0.6667, 0.16], ["Si", 0.3333, 0.0, 0.16], ["Si", 0.1667, 0.1667, 0.16], ["Si", 0.3333, 0.5, 0.16], ["Si", 0.5, 0.8333, 0.16], ["Si", 0.5, 0.3333, 0.16], ["Si", 0.6667, 0.6667, 0.16], ["Si", 0.8333, 0.0, 0.16], ["Si", 0.6667, 0.1667, 0.16], ["Si", 0.8333, 0.5, 0.16], ["Si", 0.0, 0.8333, 0.16], ["Si", 0.0, 0.3333, 0.16], ["C", 1.0, 0.5, 0.1732], ["C", 0.1667, 0.8333, 0.1732], ["C", 0.0, 0.0, 0.1732], ["C", 0.1667, 0.3333, 0.1732], ["C", 0.3333, 0.6667, 0.1732], ["C", 0.3333, 0.1667, 0.1732], ["C", 0.5, 0.5, 0.1732], ["C", 0.6667, 0.8333, 0.1732], ["C", 0.5, 1.0, 0.1732], ["C", 0.6667, 0.3333, 0.1732], ["C", 0.8333, 0.6667, 0.1732], ["C", 0.8333, 0.1667, 0.1732], ["Si", 1.0, 0.5, 0.2133], ["Si", 0.1667, 0.8333, 0.2133], ["Si", 0.0, 0.0, 0.2133], ["Si", 0.1667, 0.3333, 0.2133], ["Si", 0.3333, 0.6667, 0.2133], ["Si", 0.3333, 0.1667, 0.2133], ["Si", 0.5, 0.5, 0.2133], ["Si", 0.6667, 0.8333, 0.2133], ["Si", 0.5, 1.0, 0.2133], ["Si", 0.6667, 0.3333, 0.2133], ["Si", 0.8333, 0.6667, 0.2133], ["Si", 0.8333, 0.1667, 0.2133], ["C", 0.1667, 0.6667, 0.2267], ["C", 0.3333, 0.0, 0.2267], ["C", 0.1667, 0.1667, 0.2267], ["C", 0.3333, 0.5, 0.2267], ["C", 0.5, 0.8333, 0.2267], ["C", 0.5, 0.3333, 0.2267], ["C", 0.6667, 0.6667, 0.2267], ["C", 0.8333, 0.0, 0.2267], ["C", 0.6667, 0.1667, 0.2267], ["C", 0.8333, 0.5, 0.2267], ["C", 0.0, 0.8333, 0.2267], ["C", 0.0, 0.3333, 0.2267], ["H", 0.1667, 0.6667, 0.2494], ["H", 0.3333, 0.0, 0.2494], ["H", 0.1667, 0.1667, 0.2494], ["H", 0.3333, 0.5, 0.2494], ["H", 0.5, 0.8333, 0.2494], ["H", 0.5, 0.3333, 0.2494], ["H", 0.6667, 0.6667, 0.2494], ["H", 0.8333, 0.0, 0.2494], ["H", 0.6667, 0.1667, 0.2494], ["H", 0.8333, 0.5, 0.2494], ["H", 0.0, 0.8333, 0.2494], ["H", 0.0, 0.3333, 0.2494], ["O", 0.1332, 0.0567, 0.842], ["Sn", 0.2799, 0.9717, 0.6421], ["Sn", 0.7077, 0.8994, 0.8763], ["Sn", 0.8124, 0.8, 0.9394], ["Sn", 0.5214, 0.71, 0.643], ["O", 0.4719, 0.0007, 0.617], ["O", 0.8033, 0.7864, 0.8557], ["O", 0.999, 0.4909, 0.9635], ["O", 0.257, 0.163, 0.7568], ["O", 0.1255, 0.9597, 0.6695], ["O", 0.1896, 0.3524, 0.6153], ["Ca", 0.3197, 0.2334, 0.8737], ["O", 0.5992, 0.6703, 0.9196], ["O", 0.0163, 0.8167, 0.8078], ["Sn", 0.2759, 0.48, 0.7043], ["Ca", 0.252, 0.9234, 0.8302], ["Ca", 0.6135, 0.1759, 0.8121], ["O", 0.5582, 0.3712, 0.6671], ["O", 0.1346, 0.2885, 0.7216], ["Sn", 0.0759, 0.5004, 0.7575], ["O", 0.6845, 0.0537, 0.7791], ["O", 0.6831, 0.8369, 0.9667], ["O", 0.0771, 0.4127, 0.6796], ["O", 0.7987, 0.3447, 0.9062], ["O", 0.9012, 0.3466, 0.7391], ["Ca", 0.3607, 0.3383, 0.6434], ["O", 0.4469, 0.6131, 0.7905], ["O", 0.3587, 0.6695, 0.9649], ["O", 0.5004, 0.246, 0.9045], ["O", 0.7099, 0.5546, 0.7624], ["O", 0.4556, 0.1295, 0.8485], ["Sn", 0.2723, 0.5292, 0.8207], ["O", 0.9264, 0.071, 0.6797], ["Ca", 0.6684, 0.4145, 0.7082], ["O", 0.0212, 0.653, 0.7533], ["O", 0.8467, 0.0539, 0.8497], ["O", 0.307, 0.177, 0.9646], ["O", 0.7612, 0.2804, 0.8485], ["Sn", 0.3918, 0.5479, 0.9355], ["O", 0.7592, 0.7937, 0.7965], ["Ca", 0.6575, 0.4611, 0.9302], ["O", 0.253, 0.6093, 0.733], ["Sn", 0.7111, 0.5301, 0.6446], ["Ca", 0.0222, 0.8786, 0.8844], ["Ca", 0.3485, 0.0501, 0.9347], ["O", 0.8542, 0.583, 0.6773], ["O", 0.459, 0.4901, 0.7218], ["O", 0.823, 0.1434, 0.9672], ["Sn", 0.9046, 0.7293, 0.773], ["O", 0.6209, 0.7979, 0.746], ["O", 0.8124, 0.6525, 0.9666], ["Sn", 0.8655, 0.3032, 0.942], ["Sn", 0.6145, 0.1947, 0.8791], ["O", 0.5206, 0.5261, 0.6168], ["O", 0.8367, 0.9448, 0.9096], ["Ca", 0.0532, 0.733, 0.7002], ["O", 0.1253, 0.4192, 0.7907], ["O", 0.6851, 0.7016, 0.6635], ["O", 0.1529, 0.8189, 0.6153], ["O", 0.907, 0.7104, 0.9161], ["Ca", 0.5464, 0.8778, 0.9365], ["Sn", 0.4018, 0.9068, 0.6953], ["Ca", 0.7225, 0.8637, 0.7004], ["Sn", 0.8057, 0.9564, 0.7672], ["O", 0.3582, 0.4053, 0.8311], ["O", 0.9697, 0.0758, 0.7928], ["O", 0.3578, 0.6808, 0.6159], ["O", 0.9823, 0.4813, 0.6152], ["O", 0.6003, 0.0034, 0.8928], ["O", 0.8376, 0.6742, 0.6152], ["Sn", 0.548, 0.5943, 0.757], ["Sn", 0.9412, 0.2405, 0.7024], ["O", 0.8049, 0.161, 0.6155], ["O", 0.3272, 0.6808, 0.9128], ["O", 0.1739, 0.3473, 0.966], ["O", 0.6707, 0.3584, 0.6163], ["O", 0.4373, 0.0729, 0.6713], ["O", 0.9186, 0.8709, 0.743], ["Ca", 0.4508, 0.8311, 0.7774], ["O", 0.313, 0.7348, 0.8232], ["O", 0.5156, 0.7403, 0.86], ["O", 0.3912, 0.0016, 0.7895], ["O", 0.7347, 0.2115, 0.6973], ["Ca", 0.5988, 0.6217, 0.8314], ["O", 0.359, 0.5363, 0.6657], ["Sn", 0.1357, 0.194, 0.9366], ["O", 0.206, 0.815, 0.8774], ["Ca", 0.0941, 0.6761, 0.9303], ["O", 0.9937, 0.0006, 0.9631], ["O", 0.3202, 0.1483, 0.6164], ["O", 0.1742, 0.5034, 0.8588], ["Ca", 0.6463, 0.1789, 0.646], ["O", 0.6743, 0.8435, 0.6156], ["Ca", 0.9161, 0.866, 0.6455], ["Sn", 0.6947, 0.1518, 0.7402], ["O", 0.5375, 0.8509, 0.676], ["O", 0.2365, 0.7717, 0.6716], ["O", 0.4961, 0.0085, 0.9645], ["Ca", 0.9545, 0.2951, 0.8716], ["O", 0.2491, 0.9363, 0.7212], ["O", 0.4986, 0.4921, 0.9649], ["O", 0.6956, 0.3304, 0.9641], ["O", 0.0, 0.2598, 0.9186], ["Ca", 0.1589, 0.5769, 0.6433], ["Sn", 0.3152, 0.7123, 0.8713], ["Ca", 0.2037, 0.2205, 0.7978], ["O", 0.1779, 0.8417, 0.963], ["Ca", 0.9943, 0.2037, 0.6383], ["O", 0.1701, 0.0725, 0.9095], ["Ca", 0.1148, 0.0632, 0.7151], ["Sn", 0.3715, 0.0705, 0.7522], ["O", 0.0057, 0.0293, 0.614], ["Sn", 0.9292, 0.9433, 0.8266], ["O", 0.5764, 0.2453, 0.7484], ["O", 0.4979, 0.9662, 0.7335], ["O", 0.3033, 0.3676, 0.9136], ["O", 0.8282, 0.0688, 0.7313]]}, "structure_after_r2scan": {"lattice_angstrom": [[9.228, 5.328, 0.0], [-9.228, 5.328, 0.0], [0.0, 0.0, 47.21]], "sites_fractional": [["Si", 0.9956, 0.4989, 0.5817], ["Si", 0.163, 0.8316, 0.5807], ["Si", 0.9991, 0.0013, 0.5798], ["Si", 0.1674, 0.3365, 0.5815], ["Si", 0.3379, 0.6709, 0.5812], ["Si", 0.3325, 0.1684, 0.5788], ["Si", 0.5022, 0.5042, 0.5808], ["Si", 0.6682, 0.8379, 0.5809], ["Si", 0.4964, 0.0025, 0.5807], ["Si", 0.6687, 0.3385, 0.5809], ["Si", 0.8323, 0.6656, 0.5799], ["Si", 0.8303, 0.1679, 0.5816], ["C", 0.1675, 0.667, 0.5685], ["C", 0.3296, 0.9993, 0.567], ["C", 0.1666, 0.1695, 0.567], ["C", 0.3349, 0.5029, 0.568], ["C", 0.5009, 0.8374, 0.5676], ["C", 0.5006, 0.3367, 0.5676], ["C", 0.6669, 0.6694, 0.5674], ["C", 0.8328, 0.0026, 0.5672], ["C", 0.6643, 0.1689, 0.5679], ["C", 0.8326, 0.5012, 0.5665], ["C", 0.9986, 0.8329, 0.5672], ["C", 0.9993, 0.3337, 0.5679], ["Si", 0.1669, 0.6665, 0.5278], ["Si", 0.3324, 0.9993, 0.5271], ["Si", 0.1663, 0.1674, 0.5272], ["Si", 0.3335, 0.5004, 0.5276], ["Si", 0.5001, 0.8342, 0.5274], ["Si", 0.5004, 0.3345, 0.5273], ["Si", 0.6666, 0.6671, 0.5273], ["Si", 0.833, 0.0005, 0.5274], ["Si", 0.6665, 0.1672, 0.5276], ["Si", 0.8332, 0.4999, 0.5271], ["Si", 0.9997, 0.8329, 0.5272], ["Si", 0.9998, 0.3331, 0.5278], ["C", 0.1667, 0.5, 0.5139], ["C", 0.3333, 0.8333, 0.5139], ["C", 0.1667, 1.0, 0.5139], ["C", 0.3333, 0.3333, 0.5139], ["C", 0.5, 0.6667, 0.5139], ["C", 0.5, 0.1667, 0.5139], ["C", 0.6667, 0.5, 0.5139], ["C", 0.8333, 0.8333, 0.5139], ["C", 0.6667, 1.0, 0.5139], ["C", 0.8333, 0.3333, 0.5139], ["C", 0.0, 0.6667, 0.5139], ["C", 0.0, 0.1667, 0.5139], ["Si", 0.1667, 0.5, 0.4738], ["Si", 0.3333, 0.8333, 0.4738], ["Si", 0.1667, 1.0, 0.4738], ["Si", 0.3333, 0.3333, 0.4738], ["Si", 0.5, 0.6667, 0.4738], ["Si", 0.5, 0.1667, 0.4738], ["Si", 0.6667, 0.5, 0.4738], ["Si", 0.8333, 0.8333, 0.4738], ["Si", 0.6667, 1.0, 0.4738], ["Si", 0.8333, 0.3333, 0.4738], ["Si", 0.0, 0.6667, 0.4738], ["Si", 0.0, 0.1667, 0.4738], ["C", 0.1667, 0.6667, 0.4605], ["C", 0.3333, 0.0, 0.4605], ["C", 0.1667, 0.1667, 0.4605], ["C", 0.3333, 0.5, 0.4605], ["C", 0.5, 0.8333, 0.4605], ["C", 0.5, 0.3333, 0.4605], ["C", 0.6667, 0.6667, 0.4605], ["C", 0.8333, 0.0, 0.4605], ["C", 0.6667, 0.1667, 0.4605], ["C", 0.8333, 0.5, 0.4605], ["C", 0.0, 0.8333, 0.4605], ["C", 0.0, 0.3333, 0.4605], ["Si", 0.1667, 0.6667, 0.4205], ["Si", 0.3333, 0.0, 0.4205], ["Si", 0.1667, 0.1667, 0.4205], ["Si", 0.3333, 0.5, 0.4205], ["Si", 0.5, 0.8333, 0.4205], ["Si", 0.5, 0.3333, 0.4205], ["Si", 0.6667, 0.6667, 0.4205], ["Si", 0.8333, 0.0, 0.4205], ["Si", 0.6667, 0.1667, 0.4205], ["Si", 0.8333, 0.5, 0.4205], ["Si", 0.0, 0.8333, 0.4205], ["Si", 0.0, 0.3333, 0.4205], ["C", 1.0, 0.5, 0.4073], ["C", 0.1667, 0.8333, 0.4073], ["C", 0.0, 0.0, 0.4073], ["C", 0.1667, 0.3333, 0.4073], ["C", 0.3333, 0.6667, 0.4073], ["C", 0.3333, 0.1667, 0.4073], ["C", 0.5, 0.5, 0.4073], ["C", 0.6667, 0.8333, 0.4073], ["C", 0.5, 1.0, 0.4073], ["C", 0.6667, 0.3333, 0.4073], ["C", 0.8333, 0.6667, 0.4073], ["C", 0.8333, 0.1667, 0.4073], ["Si", 1.0, 0.5, 0.3671], ["Si", 0.1667, 0.8333, 0.3671], ["Si", 0.0, 0.0, 0.3671], ["Si", 0.1667, 0.3333, 0.3671], ["Si", 0.3333, 0.6667, 0.3671], ["Si", 0.3333, 0.1667, 0.3671], ["Si", 0.5, 0.5, 0.3671], ["Si", 0.6667, 0.8333, 0.3671], ["Si", 0.5, 1.0, 0.3671], ["Si", 0.6667, 0.3333, 0.3671], ["Si", 0.8333, 0.6667, 0.3671], ["Si", 0.8333, 0.1667, 0.3671], ["C", 0.1667, 0.6667, 0.3538], ["C", 0.3333, 0.0, 0.3538], ["C", 0.1667, 0.1667, 0.3538], ["C", 0.3333, 0.5, 0.3538], ["C", 0.5, 0.8333, 0.3538], ["C", 0.5, 0.3333, 0.3538], ["C", 0.6667, 0.6667, 0.3538], ["C", 0.8333, 0.0, 0.3538], ["C", 0.6667, 0.1667, 0.3538], ["C", 0.8333, 0.5, 0.3538], ["C", 0.0, 0.8333, 0.3538], ["C", 0.0, 0.3333, 0.3538], ["H", 0.1667, 0.6667, 0.3311], ["H", 0.3333, 0.0, 0.3311], ["H", 0.1667, 0.1667, 0.3311], ["H", 0.3333, 0.5, 0.3311], ["H", 0.5, 0.8333, 0.3311], ["H", 0.5, 0.3333, 0.3311], ["H", 0.6667, 0.6667, 0.3311], ["H", 0.8333, 0.0, 0.3311], ["H", 0.6667, 0.1667, 0.3311], ["H", 0.8333, 0.5, 0.3311], ["H", 0.0, 0.8333, 0.3311], ["H", 0.0, 0.3333, 0.3311], ["Si", 0.0003, 0.4972, 0.9994], ["Si", 0.1685, 0.8337, 0.9975], ["Si", 0.9989, 0.9982, 0.9994], ["Si", 0.1689, 0.3357, 0.0005], ["Si", 0.3384, 0.666, 0.9998], ["Si", 0.3285, 0.1678, 0.9988], ["Si", 0.5015, 0.4984, 0.9991], ["Si", 0.6703, 0.8317, 0.0013], ["Si", 0.4991, 0.0027, 0.9992], ["Si", 0.6719, 0.3301, 0.9989], ["Si", 0.8306, 0.6629, 0.0011], ["Si", 0.8296, 0.1584, 0.0021], ["C", 0.1685, 0.6656, 0.0115], ["C", 0.3314, 0.001, 0.0124], ["C", 0.1636, 0.1663, 0.013], ["C", 0.3358, 0.4996, 0.0134], ["C", 0.5023, 0.8351, 0.0126], ["C", 0.5022, 0.3314, 0.0115], ["C", 0.6649, 0.6635, 0.0141], ["C", 0.835, 0.9965, 0.0145], ["C", 0.6662, 0.1647, 0.0139], ["C", 0.8351, 0.4982, 0.0131], ["C", 0.0007, 0.8321, 0.0122], ["C", 0.9991, 0.3311, 0.0129], ["Si", 0.1668, 0.6666, 0.0526], ["Si", 0.3328, 0.0003, 0.0526], ["Si", 0.1656, 0.1661, 0.0532], ["Si", 0.3341, 0.5001, 0.0533], ["Si", 0.5004, 0.8339, 0.053], ["Si", 0.5007, 0.3328, 0.0525], ["Si", 0.6657, 0.6657, 0.0536], ["Si", 0.8339, 0.9992, 0.0539], ["Si", 0.6659, 0.1663, 0.0535], ["Si", 0.8336, 0.4994, 0.0532], ["Si", 0.0006, 0.8336, 0.0528], ["Si", 0.9999, 0.3332, 0.0533], ["C", 0.1667, 0.5, 0.0666], ["C", 0.3333, 0.8333, 0.0666], ["C", 0.1667, 1.0, 0.0666], ["C", 0.3333, 0.3333, 0.0666], ["C", 0.5, 0.6667, 0.0666], ["C", 0.5, 0.1667, 0.0666], ["C", 0.6667, 0.5, 0.0666], ["C", 0.8333, 0.8333, 0.0666], ["C", 0.6667, 1.0, 0.0666], ["C", 0.8333, 0.3333, 0.0666], ["C", 0.0, 0.6667, 0.0666], ["C", 0.0, 0.1667, 0.0666], ["Si", 0.1667, 0.5, 0.1067], ["Si", 0.3333, 0.8333, 0.1067], ["Si", 0.1667, 1.0, 0.1067], ["Si", 0.3333, 0.3333, 0.1067], ["Si", 0.5, 0.6667, 0.1067], ["Si", 0.5, 0.1667, 0.1067], ["Si", 0.6667, 0.5, 0.1067], ["Si", 0.8333, 0.8333, 0.1067], ["Si", 0.6667, 1.0, 0.1067], ["Si", 0.8333, 0.3333, 0.1067], ["Si", 0.0, 0.6667, 0.1067], ["Si", 0.0, 0.1667, 0.1067], ["C", 0.1667, 0.6667, 0.12], ["C", 0.3333, 0.0, 0.12], ["C", 0.1667, 0.1667, 0.12], ["C", 0.3333, 0.5, 0.12], ["C", 0.5, 0.8333, 0.12], ["C", 0.5, 0.3333, 0.12], ["C", 0.6667, 0.6667, 0.12], ["C", 0.8333, 0.0, 0.12], ["C", 0.6667, 0.1667, 0.12], ["C", 0.8333, 0.5, 0.12], ["C", 0.0, 0.8333, 0.12], ["C", 0.0, 0.3333, 0.12], ["Si", 0.1667, 0.6667, 0.16], ["Si", 0.3333, 0.0, 0.16], ["Si", 0.1667, 0.1667, 0.16], ["Si", 0.3333, 0.5, 0.16], ["Si", 0.5, 0.8333, 0.16], ["Si", 0.5, 0.3333, 0.16], ["Si", 0.6667, 0.6667, 0.16], ["Si", 0.8333, 0.0, 0.16], ["Si", 0.6667, 0.1667, 0.16], ["Si", 0.8333, 0.5, 0.16], ["Si", 0.0, 0.8333, 0.16], ["Si", 0.0, 0.3333, 0.16], ["C", 1.0, 0.5, 0.1732], ["C", 0.1667, 0.8333, 0.1732], ["C", 0.0, 0.0, 0.1732], ["C", 0.1667, 0.3333, 0.1732], ["C", 0.3333, 0.6667, 0.1732], ["C", 0.3333, 0.1667, 0.1732], ["C", 0.5, 0.5, 0.1732], ["C", 0.6667, 0.8333, 0.1732], ["C", 0.5, 1.0, 0.1732], ["C", 0.6667, 0.3333, 0.1732], ["C", 0.8333, 0.6667, 0.1732], ["C", 0.8333, 0.1667, 0.1732], ["Si", 1.0, 0.5, 0.2133], ["Si", 0.1667, 0.8333, 0.2133], ["Si", 0.0, 0.0, 0.2133], ["Si", 0.1667, 0.3333, 0.2133], ["Si", 0.3333, 0.6667, 0.2133], ["Si", 0.3333, 0.1667, 0.2133], ["Si", 0.5, 0.5, 0.2133], ["Si", 0.6667, 0.8333, 0.2133], ["Si", 0.5, 1.0, 0.2133], ["Si", 0.6667, 0.3333, 0.2133], ["Si", 0.8333, 0.6667, 0.2133], ["Si", 0.8333, 0.1667, 0.2133], ["C", 0.1667, 0.6667, 0.2267], ["C", 0.3333, 0.0, 0.2267], ["C", 0.1667, 0.1667, 0.2267], ["C", 0.3333, 0.5, 0.2267], ["C", 0.5, 0.8333, 0.2267], ["C", 0.5, 0.3333, 0.2267], ["C", 0.6667, 0.6667, 0.2267], ["C", 0.8333, 0.0, 0.2267], ["C", 0.6667, 0.1667, 0.2267], ["C", 0.8333, 0.5, 0.2267], ["C", 0.0, 0.8333, 0.2267], ["C", 0.0, 0.3333, 0.2267], ["H", 0.1667, 0.6667, 0.2494], ["H", 0.3333, 0.0, 0.2494], ["H", 0.1667, 0.1667, 0.2494], ["H", 0.3333, 0.5, 0.2494], ["H", 0.5, 0.8333, 0.2494], ["H", 0.5, 0.3333, 0.2494], ["H", 0.6667, 0.6667, 0.2494], ["H", 0.8333, 0.0, 0.2494], ["H", 0.6667, 0.1667, 0.2494], ["H", 0.8333, 0.5, 0.2494], ["H", 0.0, 0.8333, 0.2494], ["H", 0.0, 0.3333, 0.2494], ["O", 0.0961, 0.0154, 0.8429], ["Sn", 0.3084, 0.0031, 0.6374], ["Sn", 0.6695, 0.8346, 0.8802], ["Sn", 0.8191, 0.803, 0.9402], ["Sn", 0.521, 0.6924, 0.6414], ["O", 0.4808, 0.0076, 0.6156], ["O", 0.7757, 0.7361, 0.8573], ["O", 0.9973, 0.4849, 0.9636], ["O", 0.2404, 0.1245, 0.7575], ["O", 0.1741, 0.0245, 0.6646], ["O", 0.1756, 0.3411, 0.6164], ["Ca", 0.3072, 0.2067, 0.8741], ["O", 0.5857, 0.6836, 0.9173], ["O", 0.9885, 0.7731, 0.8092], ["Sn", 0.2558, 0.4696, 0.7036], ["Ca", 0.2268, 0.8791, 0.8296], ["Ca", 0.6097, 0.0638, 0.8207], ["O", 0.5571, 0.3461, 0.6661], ["O", 0.1208, 0.2775, 0.7251], ["Sn", 0.0554, 0.4408, 0.7599], ["O", 0.6586, 0.9996, 0.7775], ["O", 0.6848, 0.833, 0.9666], ["O", 0.062, 0.3654, 0.6783], ["O", 0.7872, 0.3146, 0.9066], ["O", 0.877, 0.304, 0.7407], ["Ca", 0.3514, 0.325, 0.6455], ["O", 0.4263, 0.5652, 0.79], ["O", 0.3572, 0.6675, 0.965], ["O", 0.4932, 0.2295, 0.9036], ["O", 0.6916, 0.514, 0.7586], ["O", 0.4363, 0.0693, 0.8507], ["Sn", 0.2568, 0.4884, 0.8216], ["O", 0.9275, 0.0361, 0.6825], ["Ca", 0.6524, 0.3787, 0.7079], ["O", 0.002, 0.5977, 0.7588], ["O", 0.7659, 0.973, 0.8457], ["O", 0.3052, 0.1731, 0.9645], ["O", 0.7449, 0.2379, 0.8506], ["Sn", 0.3731, 0.5317, 0.9366], ["O", 0.7332, 0.7415, 0.7957], ["Ca", 0.6529, 0.4525, 0.9306], ["O", 0.2364, 0.5731, 0.7389], ["Sn", 0.7099, 0.5133, 0.6442], ["Ca", 0.0083, 0.8564, 0.8844], ["Ca", 0.3433, 0.04, 0.9361], ["O", 0.8519, 0.5664, 0.6786], ["O", 0.4306, 0.4542, 0.7204], ["O", 0.8191, 0.135, 0.9678], ["Sn", 0.8818, 0.6815, 0.7742], ["O", 0.6018, 0.7517, 0.7445], ["O", 0.8142, 0.6522, 0.9668], ["Sn", 0.8628, 0.2953, 0.9432], ["Sn", 0.5975, 0.1574, 0.8808], ["O", 0.5127, 0.5131, 0.6169], ["O", 0.8421, 0.929, 0.9064], ["Ca", 0.0347, 0.6698, 0.7094], ["O", 0.1016, 0.3649, 0.7937], ["O", 0.6852, 0.6808, 0.6616], ["O", 0.1578, 0.8329, 0.6165], ["O", 0.8869, 0.6883, 0.9162], ["Ca", 0.5351, 0.8655, 0.9393], ["Sn", 0.3836, 0.8626, 0.6934], ["Ca", 0.7166, 0.827, 0.6987], ["Sn", 0.7843, 0.9079, 0.7659], ["O", 0.3389, 0.3623, 0.832], ["O", 0.9399, 0.027, 0.7932], ["O", 0.3533, 0.6755, 0.6166], ["O", 0.9846, 0.4972, 0.6153], ["O", 0.5823, 0.9656, 0.8945], ["O", 0.8327, 0.6623, 0.6149], ["Sn", 0.5247, 0.5482, 0.7558], ["Sn", 0.9285, 0.2024, 0.7037], ["O", 0.8195, 0.1639, 0.6161], ["O", 0.2888, 0.6397, 0.9133], ["O", 0.1825, 0.3498, 0.9654], ["O", 0.672, 0.3482, 0.6159], ["O", 0.4386, 0.0336, 0.6704], ["O", 0.9052, 0.826, 0.744], ["Ca", 0.4152, 0.7738, 0.7732], ["O", 0.2889, 0.6898, 0.8222], ["O", 0.4789, 0.6874, 0.8601], ["O", 0.3661, 0.9474, 0.7885], ["O", 0.7277, 0.1782, 0.6971], ["Ca", 0.5767, 0.5796, 0.8313], ["O", 0.3552, 0.5186, 0.6664], ["Sn", 0.1373, 0.1845, 0.9375], ["O", 0.1768, 0.7721, 0.8763], ["Ca", 0.083, 0.6657, 0.9312], ["O", 0.9931, 0.9966, 0.9633], ["O", 0.3364, 0.169, 0.6138], ["O", 0.15, 0.4591, 0.8588], ["Ca", 0.657, 0.1699, 0.6457], ["O", 0.6673, 0.8398, 0.6155], ["Ca", 0.9563, 0.841, 0.6454], ["Sn", 0.6709, 0.1063, 0.7396], ["O", 0.5322, 0.8232, 0.6752], ["O", 0.2141, 0.6749, 0.6847], ["O", 0.4954, 0.0092, 0.9649], ["Ca", 0.9364, 0.2614, 0.8747], ["O", 0.2284, 0.9032, 0.7191], ["O", 0.502, 0.4966, 0.964], ["O", 0.695, 0.3279, 0.9641], ["O", 0.9981, 0.2466, 0.9204], ["Ca", 0.1542, 0.5367, 0.6429], ["Sn", 0.2837, 0.6671, 0.8717], ["Ca", 0.1756, 0.1736, 0.7983], ["O", 0.1741, 0.8363, 0.963], ["Ca", 0.9913, 0.1627, 0.6397], ["O", 0.1621, 0.055, 0.91], ["Ca", 0.1249, 0.0533, 0.7121], ["Sn", 0.3502, 0.0265, 0.752], ["O", 0.0003, 0.0016, 0.6139], ["Sn", 0.8905, 0.8929, 0.8272], ["O", 0.5504, 0.1991, 0.7444], ["O", 0.475, 0.9216, 0.732], ["O", 0.3069, 0.3541, 0.914], ["O", 0.809, 0.0282, 0.7312]]}, "definitions": "The barrier for holes is the channel's valence edge less the insulator's, and that for electrons is the insulator's conduction edge less the channel's. By our own rule, the glass's valence edge passes over one filled level for every 20 anions, which in oxides usually puts it 0.2 to 0.7 eV under the highest, and with nitrogen can put it further. Its conduction edge passes over up to as many empty levels that are spread over fewer than ten atoms.", "notes_on_the_results": {"why_null": "Most of this design's stacks have no gap, so charge can cross their interfaces and pin the line-up. The mean barriers are left null, as are those of each stack with no gap."}, "run_times": ["r²SCAN and HSE06 on the channel's crystal (8 atoms): 8 s on 16 vCPUs (Intel Xeon).", "melt, quench and vibrations of the glass with PET-MAD, 6 runs (110 atoms): 1,600 to 2,189 s each on 4 vCPUs (AMD EPYC).", "r²SCAN relaxation of the glass in the DFT code, 6 runs (110 atoms): 118 to 710 s each on 16 vCPUs (AMD EPYC, Intel Xeon).", "levels of the glass in the DFT code, once with HSE06 and twice with dielectric-dependent PBE0, 6 runs (110 atoms): 323 to 599 s each on 16 vCPUs (AMD EPYC).", "melt and quench of the insulator on the channel with PET-MAD, 10 runs (285 atoms): 646 to 2,252 s each on 16 vCPUs (AMD EPYC, Intel Xeon).", "r²SCAN relaxation of the stack in the DFT code, 10 runs (381 atoms): 249 to 651 s each on 16 vCPUs (AMD EPYC, Intel Xeon)."]}